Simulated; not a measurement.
{"formula": "Nb2CS2", "space_group": "R-3m", "property": "optical response and colour of a metal", "method": {"name": "r²SCAN+rVV10", "program": "dft", "known_error": "In our tests on 21 metals, its reflectance near 633 nm missed the measured one by 4 percentage points in the median, but by 19 to 28 in copper, TiN and AuAl₂, and in an earlier test by 38 in VN."}, "notes": ["The spectrum is that of independent particles, without local fields or spin–orbit coupling. The free electrons' damping isn't calculated, but taken as 0.1 eV. The transitions between bands are smeared by 0.1 eV, and their lifetimes, which would smooth peaks and dips, are left out.", "A reflectance is a flat surface's at normal incidence, and the colour is that of its mirror reflection in daylight. They and ε are means over polarisations. The film is free-standing and has that mean ε, and the sunlight is AM1.5G. The sphere is far smaller than the wavelength, and a value for a range is a mean over photon energy. The dip is the lowest clear local minimum from 390 to 750 nm, and its place is only rough.", "Local fields would change ε most for light polarised perpendicular to its layers.", "The lowest plasmon is taken as the first energy at which ε₁ rises through zero with an ε₂ under 2, or under 5 if that zero is sharp. The strongest peak of energy loss can lie far higher. Over 8 eV ε₁ often grazes zero, so the plasmon can be many eV wide, and another zero could have counted. Its energy hasn't been tested against measurement."], "caution": "The crystal's structure or ground state is in some doubt; see the notes after the results.", "values": {"unscreened_plasma_energy_of_free_electrons_eV": 3.97, "least_unscreened_plasma_energy_over_polarisations_eV": 1.76, "polarisation_of_plasmon_and_onset": "across c", "lowest_plasmon_eV": 21.94, "interband_onset_eV": null, "reflectance_percent": {"450 nm": 39, "550 nm": 35, "633 nm": 31, "650 nm": 30}, "permittivity_at_633_nm": {"ε1": 9.8, "ε2": 5.5}, "dip_in_reflectance": {"wavelength_nm": 700, "reflectance_percent": 28}, "interband_ε2": {"0.5 eV": 46, "0.75 eV": 20, "1 eV": 6.5, "1.25 eV": 4.5, "1.5 eV": 4.0, "2 eV": 5.6, "3 eV": 13, "5 eV": 11}, "colour_CIELAB": {"L*": 65, "a*": -3, "b*": -6, "C*": 6}, "sunlight_absorbed_by_an_opaque_piece_percent": 54, "daylight_through_a_10_nm_film_percent": 42, "width_of_hyperbolic_range_eV": 0.83, "absorption_of_a_small_sphere_in_water_um2_per_um3": {"400 to 700 nm": 11, "700 to 1350 nm": 11}, "mean_interband_ε2_from_800_to_2500_nm": 14}, "structure": {"cell": {"a": 3.282, "c": 25.773}, "sites": [["Nb", "6c", 0, 0, 0.3795], ["C", "3a", 0, 0, 0], ["S", "6c", 0, 0, 0.2244]], "relaxed_in": "r²SCAN+rVV10", "starting_structure": "a calculated one from the Alexandria database"}, "ground_state": {"method": "r²SCAN+rVV10", "program": "dft", "energy_above_hull_meV_per_atom": 37, "magnetic_order": "none"}, "notes_on_the_results": {"notes": ["The free electrons' plasma energy is 3.97 eV (4.7 across c and 1.8 along c). The plasmon is given for light polarised across c, where the crystal conducts best. That polarisation's ε₁ first rises through zero at 1.68 eV, but with an ε₂ of 4.2 that is too damped to count as a plasmon. With such a loss a zero counts only if its width is under a fifth of its energy, and this one's width is 0.39 eV. The lowest zero that is sharp, or has little loss, is the plasmon at 21.94 eV.", "Up to 8 eV, the mean ε₂ of the transitions between bands has local peaks of 14 at 2.9 eV and 15 at 4.2 eV. For light polarised across c, the ε₂ of the transitions between bands is already over 1 at 0.3 eV, the lowest energy that is looked at, so no onset is given. A clear window, in which it stays under 1 just above the plasmon, is looked for only where the plasmon lies under 5 eV.", "At 633 nm, by axis, ε is 4.3 + 5.3i across c and 21 + 5.9i along c. Depending on the polarisation, it reflects 25% across c and 42% along c, a contrast of 17 points.", "Between 0.5 and 5 eV, a small sphere of it in water absorbs with its most prominent peak at 1.50 eV, where its cross-section for each volume is 23 μm² per μm³ and ε is −3.3 + 4.9i for the polarisation that absorbs most. By 5 eV that cross-section has risen further, to 41. The sphere's plasmon needs ε₁ near −3.5 and a small ε₂.", "From 0.61 eV to 1.44 eV the crystal is hyperbolic: ε₁ is negative for one polarisation and positive for another, and in both larger in size than ε₂. The loss matters least at 1.00 eV, where ε is −26 + 10i across c and 13 + 3.3i along c. Its lower end is set by the negative ε₁, and just beyond it ε is −66 + 67i across c. Its upper end is set by the negative ε₁, and just beyond it ε is −4.6 + 4.9i across c.", "The remaining notes are on the crystal's structure and ground state.", "The crystal's relaxation moved far from the starting structure.", "The crystal's relaxation began in space group C2/m with 5 atoms in the primitive cell, and ended within 0.03 Å of the higher symmetry of space group R-3m."]}, "run_times": {"this_property": ["r²SCAN+rVV10 single point with independent-particle optics (5 atoms, 784 k-points, 196-point k-mesh for the optics, 58 bands, k·p interpolation between the k-points): 63 s on 4 vCPUs (Intel Xeon)."]}}